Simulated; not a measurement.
{"formula": "MgInGaF6", "space_group": "P312", "property": "lattice thermal conductivity", "of": {"temperature_K": 600}, "method": {"name": "the phonons' Boltzmann equation with three-phonon, four-phonon and isotope scattering, and wave-like tunnelling between branches, on forces from r²SCAN", "program": "The DFT code, phono3py 4.13 and FourPhonon 1.3, with our own scripts for the force constants", "known_error": "In our tests near 300 K, some in PBEsol, crystals that were too anharmonic for this method or had imaginary modes came out at 0.3 to 4 times the measured value."}, "notes": ["The crystal is taken as perfectly ordered, and any mixing of its elements on one kind of site, as in a solid solution, would usually lower the conductivity, and greatly if their masses differ widely.", "Wavevectors q are in the reciprocal axes of the conventional cell.", "The remaining notes are on the crystal's structure and ground state.", "The gap of a halide in r²SCAN is typically 25 to 35% too narrow, by our tests."], "caution": "Some of these results are doubtful; see the notes after them.", "structure": {"cell": {"a": 5.213, "c": 5.99}, "sites": [["Mg", "1a", 0, 0, 0], ["In", "1d", "1/3", "2/3", 0.5], ["Ga", "1e", "2/3", "1/3", 0], ["F", "6l", 0.3464, 0.0515, 0.823]], "relaxed_in": "r²SCAN", "starting_structure": "a calculated one from the Alexandria database"}, "values": {"conductivity_W_per_m_K": null}, "ground_state": {"method": "r²SCAN", "program": "dft", "energy_above_hull_meV_per_atom": 34, "magnetic_order": "none"}, "notes_on_the_results": {"notes": ["The conductivity isn't settled, since at 600 K the calculated widths of its phonons are on average 16.1% of their frequencies, counting none as over 100%, and we trust this perturbation theory only up to 8%. Without four-phonon scattering, whose calculated rates are unsure once they are so high, the mean width would be 6.4%. The fitted force constants give no imaginary phonon.", "The solution itself came to 0.79 W/(m K), as a mean over directions. That and the figures below may be far off, and count as no values. In our tests, crystals that were too anharmonic mostly came out at 0.4 to 0.9 times their measured conductivities, but CuI at 4 times. The force constants were fitted to the forces in 158 randomly displaced supercells, with Born charges found by perturbation theory with r²SCAN.", "By direction, the solution came to 0.98 W/(m K) in the plane of a and b, and 0.40 along c.", "The heat capacity is 2.53 MJ/(m³ K). In displacements as large as classical thermal motion's, the cubic forces are 28% of the harmonic ones. The strongest bonds set that figure, which says little of a loosely held atom. Over all the modes, most of which carry little heat, the phonons' widths are on average 16.1% of their frequencies, and would be 6.4% without four-phonon scattering. Four-phonon collisions make 38% of the scattering of those that carry the heat.", "Half of the heat is carried by phonons below 106 cm⁻¹, and nine tenths below 302, in a spectrum that reaches 559. Half is carried by free paths of over 0.84 nm, in modes that hold 5.2% of the heat capacity. Half is carried by phonons that are faster than 1.8 km/s, and half by those that live longer than 0.44 ps. These medians follow whichever modes still carry the heat, so more scattering can raise them. Those figures are of the mean over directions. In the worst one, half of the heat is carried by modes that hold 0.64% of the heat capacity, and the carriers' velocities have a median component that way of 1.2 km/s, and their lifetimes a median of 0.85 ps. In the best, those are 3.3%, 1.5 km/s and 0.43 ps.", "By frequency, in steps of 50 cm⁻¹ from zero, the shares of the heat are 28, 19, 20, 5, 10, 8, 1, 3 and 2%, with 4% above 450. By branch, counted from the lowest at each wavevector, the first 6 carry 8, 12, 8, 6, 7 and 14%, and the other 21 together 45%.", "These are the 8 modes with the largest shares of the heat on this mesh of 1,089 wavevectors, each with its number of equivalent wavevectors, its frequency, speed and lifetime, and their joint share: branch 3 at q = (1/11, 0, 0), ×6, 31 cm⁻¹, 4.2 km/s, 3.0 ps, 4.7%; branch 2 at q = (1/11, 0, 0), ×6, 16 cm⁻¹, 2.2 km/s, 9.0 ps, 3.8%; branch 1 at q = (1/11, 0, 1/9), ×12, 18 cm⁻¹, 1.9 km/s, 4.4 ps, 2.4%; branch 2 at q = (1/11, 0, 1/9), ×12, 18 cm⁻¹, 1.8 km/s, 3.9 ps, 1.9%; branch 3 at q = (1/11, 0, 1/9), ×12, 34 cm⁻¹, 3.4 km/s, 0.85 ps, 1.4%; branch 1 at q = (1/11, 0, 2/9), ×12, 24 cm⁻¹, 1.8 km/s, 2.2 ps, 0.8%; branch 2 at q = (1/11, 0, 2/9), ×12, 29 cm⁻¹, 1.9 km/s, 1.8 ps, 0.7%; branch 2 at q = (2/11, 0, 1/9), ×12, 30 cm⁻¹, 1.6 km/s, 2.5 ps, 0.7%. The modes nearest Γ also stand for the longer waves that the mesh misses, so their shares, and those of the lowest frequencies, depend on the mesh. The four-phonon rates are sampled at random, so the lifetime and share of a mode that is scattered mostly that way can be far off.", "It would be 44% higher without four-phonon scattering, the same with one isotope of each element, and the same by relaxation times. Tunnelling between modes gives 57% of it, or 0.45 W/(m K), which is left out of the shares of the heat above. Our own correction for the longest sound waves, which phono3py's mesh samples poorly, gives 3% of the conductivity. In grains of 100 nm, whose walls scatter every phonon, it is 0.78 W/(m K), or 99% as much. That includes 0.45 W/(m K) of tunnelling, which was calculated again with the walls' scattering added to the modes' widths. Of the heat in those grains, tunnelling aside, half is carried below 108 cm⁻¹ and nine tenths below 328, and the lowest three branches carry 26%. With tunnelling, the conductivity within such a grain is 0.97 W/(m K) along a, 0.97 along b and 0.40 along c. Tunnelling isn't calculated again for the mean values without four-phonon scattering and with one isotope of each element, but is held at 0.45 W/(m K).", "By the fitted force constants, the lowest optical mode at Γ is 52 cm⁻¹, moving the atoms mostly along c, with 63% of its kinetic energy on In and 28% on F; and the lowest mode of the waves that double the cell, at M, is 33 cm⁻¹, with 86% of its kinetic energy on In and 11% on F. Under 40 cm⁻¹ the fit can be off by tens of cm⁻¹, and can hide a weak instability. A mode can be low because its atoms are heavy, so these shares needn't show which atom is held most loosely.", "At 600 K its phonons are strongly damped. Heat then also shifts their frequencies, which is left out, and can change the value by a third or more.", "A separate calculation of its harmonic spectrum, by frozen waves, found no imaginary mode at its own wavevectors."]}, "run_times": {"this_property": ["Drawing of randomly displaced supercells: 2 s on 4 vCPUs (AMD EPYC).", "r²SCAN single point, 160 runs: from 8 s (27 atoms, 6 k-points) to 28 s (36 atoms, 12 k-points) on 4 vCPUs (AMD EPYC), summing to 43 min.", "r²SCAN single point, 2 runs (45 atoms, 12 k-points): 13 to 14 s each on 16 vCPUs (AMD EPYC).", "r²SCAN DFPT permittivity and Born charges with their ground state (9 atoms, 81 k-points, further k-points of its own for the field's response): 25 s on 4 vCPUs (AMD EPYC).", "phono3py and FourPhonon, phonon Boltzmann transport with three-phonon scattering and randomly sampled four-phonon processes, after a fit of force constants to given forces (9 atoms, 1,089 three-phonon q-points): 4.2 min on 16 vCPUs (Intel Xeon).", "Together these used 4.2 vCPU-hours."]}}